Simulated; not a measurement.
{"what": "Modifying a surface, as before an etch: added HCl, on diamond(111), with one H on each top C atom", "coverage": "4 HCl molecules in the cell, which is 4.6 per nm², or 1/4 for each (1×1) cell of the unreconstructed face", "series": "The coverage changes, through 1, 2, 3, 4 and 6 in the cell.", "method": "Plane-wave PAW DFT in our DFT code, with a smooth cutoff centred on 570 eV, a Γ-centred 3×3 mesh, a dipole correction, and Gaussian smearing of 0.02 eV, extrapolated to zero. Slabs and gases were relaxed in r²SCAN+rVV10. RPBE, rev-vdW-DF2 and HSE06 are single points on the r²SCAN+rVV10 structures and lattice, and of those only rev-vdW-DF2 has dispersion. The cell keeps the untreated lattice, so a modified layer can be strained. Energies have no zero-point, thermal or spin–orbit terms, and none is a barrier. Each slab's energy had a search for lower electronic states, spin-polarised ones included (a lighter one in HSE06). Each gas is the lowest of a few shapes, in each functional's own lowest spin, which needn't be the measured ground state.", "starting_surface": "C₉₆H₃₂, over 87.7 Å². The slab was cut from the bulk crystal, with 3 bilayers and an H-capped back. The lowest bilayer and its H are held.", "search": "Basin hopping with short anneals, on the learned potentials PET-MAD-XS and PET-MAD-S (1.6), which have no spin, tried 11,061 structures, with the added atoms on the surface, in its bonds and beneath it. From the lowest, 200 more were tried on another learned potential. The lowest structures at a neighbouring coverage (after a further search), with other added elements and at a lower coverage (with whole molecules added) were also tried here, first on a learned potential. The structure shown was missed by this coverage's own search, and made by adding whole molecules to a lower coverage's lowest. The surface's own atoms could move, but none was added or lost. A structure didn't count if a molecule had come off (but for a hydride that hydrogen bonds hold), if two like added atoms had bonded, if one lay among the held atoms, or if it stood over 6 Å above the starting top. DFT calculated 26 of them and relaxed 22, with PET-MAD-S choosing the optimiser's steps. The lowest in this cell needn't be the real surface's form, nor one that it can reach.", "known_errors": "This kind's check against measurements passed for structures, and missed for energies and levels. In r²SCAN+rVV10, 25 bond lengths of adatoms on metals, Si and Ge were off by a mean 1.3% (0.03 Å), and the commonest site was right in all 30 layers, though for I on Ni(100) the lowest structure was a rebuilt one, and not the measured overlayer. It overbound H, O, Cl and I on metals by a mean 12% of the bond to the free atom (0.41 eV in 14 cases, against a mark of 8%), and by 28% in the four with a halogen. On those 14, rev-vdW-DF2 erred by 12% and RPBE by 5%. They take the lowest calculated coverage, which can be below the measured one. In r²SCAN+rVV10, eight changes of a work function, ionisation energy or electron affinity were off by a mean 38% (0.51 eV, against a mark of 25%), and 11 of 12 measured signs were right. The largest error was 87% (2.6 eV), for O on diamond, where the search found a rebuilt layer that the real surface needn't have. No binding energy was checked on a semiconductor. Against nine measured enthalpies of reactions among main-group gases, the bare electronic energies were off by a mean 2% (0.16 eV) in r²SCAN+rVV10, 8% in RPBE, 5% in rev-vdW-DF2 and 2% in HSE06. Against four of tungsten's fluorides, which also lack spin–orbit coupling, r²SCAN+rVV10 overbound by a mean 7% (0.9 eV). Removal energies haven't been checked against measurements, and aren't etch rates. They can jump by several eV between coverages, with how well the hole heals. Of about 1,600 whose remaining atoms another calculation also reached, a fifth were over 10% lower with the rest in its lowest known form. RPBE's removal energies can be far below the others'. In one test each on Si, TiN and HfO₂, relaxing the slabs in RPBE at its own volume raised them by 1, 5 and 19% (up to 0.65 eV), which closed under a fifth of that difference. A second search, twice as hard and from another seed, ended over 0.05 eV a cell above or below the first in 3 of 78 plain overlayers, and in 33 of 76 rebuilt layers. Those 33 differed by a median 3% of the mean reaction energy (0.04 eV), and four by over 10%. On the same structures and one k-point, VASP differed from our DFT code by a mean 0.7% in both 173 reaction energies (0.01 eV) and 100 removal energies (0.03 eV). Lower structures can still have been missed. A rebuilt layer's shift of levels depends on the structure that its search ended in, which all the methods share. In 76 such layers a second search moved it by a mean 22% (0.24 eV) in r²SCAN+rVV10, and by up to 2 eV, with a change of sign. It moved 78 plain overlayers' shifts by a mean 4%, and seven of those by 0.05 to 0.5 eV.", "lowest_structure_in_r²SCAN+rVV10": "Back bonds broken in the cell: 1. Added atoms that lie beneath a neighbour, other than H on N, O or a halogen: 0. Still whole: 3 of the 4 HCl. A whole HCl that only dispersion holds didn't count, and would probably be lower. DFT also reached a lower structure, which doesn't count, as Cl and HCl had come off it. The lowest that doesn't count lies 0.39 eV a cell below this one (21% of the first reaction's size).", "reaction_energies_eV (negative is downhill)": [{"reaction": "HCl(g) → HCl(surface, split or whole)", "mean_from_the_starting_surface": {"r²SCAN+rVV10": 0.47, "RPBE": 0.78, "rev-vdW-DF2": 0.48, "HSE06": 0.71}, "methods_on_its_sign": "they agree", "mean_from_3_to_4_in_the_cell": {"r²SCAN+rVV10": -0.28, "RPBE": 0.01, "rev-vdW-DF2": -0.26, "HSE06": -0.07}}], "taking_off_an_atom": {"about": "The energy to take one atom of the surface into the gas, alone or with ligands from within 5 Å. PET-MAD-S ranked up to 12 unlike atoms that have enough within that reach, mostly with only their own and the nearest others, and DFT relaxed what the easiest of those left behind. That had no further search, so each value is an upper bound on its reaction's energy in this cell. A lone atom was taken from a modified site. Bonds and moves are net changes, since a like atom can drop into the hole. Only these products were tried.", "from_the_starting_surface": [{"leaves_as": "CH(g)", "its_unpaired_electrons_in_r²SCAN+rVV10": 1, "energy_eV": {"r²SCAN+rVV10": 11.48, "RPBE": 10.68, "rev-vdW-DF2": 11.51, "HSE06": 11.79}, "methods_on_the_sign": "they agree", "bonds_cut": {"C–C": 3}, "its_ligands": "It had 1 of its 1 ligand already.", "atoms_tried": 2, "largest_move_of_the_rest_Å": 0.11}], "gave_no_value": ["CCl", "CCl₂"]}, "the_modified_layer": {"about": "All in r²SCAN+rVV10, as means over each group. For the surface's own atoms, two numbers are the values before and after the modification. Bonds are judged by distance. A back bond joins two of the starting surface's atoms, other than H and terminal groups, and counts as broken once it's 25% longer or another atom has gone into it. ICOHP (more negative for a stronger covalent bond, and not a bond energy) and the bond order ICOBI come from our DFT code's own, still provisional projection, and compare only between bonds of the same elements. Bader's charges are left out where their basins are in doubt. Löwdin's depend on the projection, and show only trends.", "added_atoms": [{"atoms": "3 Cl, bonded to 1 H", "height_over_those_Å": 0.25, "Bader_charge_e": -0.36, "Löwdin_charge_e": -0.2, "Cl–H": {"length_Å": 1.298, "ICOHP_eV": -7.67, "ICOBI": 0.87}}, {"atoms": "1 Cl, bonded to 1 C", "height_over_those_Å": 2.07, "Bader_charge_e": -0.43, "Löwdin_charge_e": -0.23, "Cl–C": {"length_Å": 2.075, "ICOHP_eV": -4.12, "ICOBI": 0.69}}, {"atoms": "3 H, bonded to 1 Cl", "height_over_those_Å": -0.25, "Bader_charge_e": 0.33, "Löwdin_charge_e": 0.25, "H–Cl": {"length_Å": 1.298, "ICOHP_eV": -7.67, "ICOBI": 0.87}}, {"atoms": "1 H, bonded to 1 C", "height_over_those_Å": 1.06, "Bader_charge_e": -0.03, "Löwdin_charge_e": 0.17, "H–C": {"length_Å": 1.063, "ICOHP_eV": -9.82, "ICOBI": 0.79}}], "lowest_and_highest_added_atom_over_the_starting_top_Å": [-2.2, 2.7], "mean_distance_to_the_nearest_like_added_atom_Å": {"H": 3.79, "Cl": 3.61}, "the_surface's_atoms": [{"atoms": "1 C, bonded to 1 Cl of the added atoms", "rise_Å": 0.97, "Bader_charge_e": [0.02, 0.01], "change_of_Löwdin_charge_e": 0.07, "back_bonds_an_atom": {"before": 4.0, "kept": 3.0, "broken": 1.0}, "kept_back_bonds": {"to": "C", "length_Å": [1.532, 1.576], "ICOHP_eV": [-10.78, -10.47], "ICOBI": [0.967, 0.973]}}, {"atoms": "1 C, bonded to 1 H of the added atoms", "rise_Å": -0.12, "Bader_charge_e": [0.0, 0.01], "change_of_Löwdin_charge_e": -0.1, "back_bonds_an_atom": {"before": 4.0, "kept": 3.0, "broken": 1.0}, "kept_back_bonds": {"to": "C", "length_Å": [1.54, 1.511], "ICOHP_eV": [-10.67, -11.17], "ICOBI": [0.948, 0.96]}}], "broken_back_bonds_in_the_cell": 1, "held_by_hydrogen_bonds_alone": {"HCl": 3}}, "levels_eV": {"about": "The edges are the highest filled and lowest empty levels on the mesh, from the vacuum over the top face. The whole slab's are often states of its untreated back, so the upper half's take only levels with a third or more of their weight above about the starting slab's middle, and can jump by 1 eV or more as a level crosses that share. They are a thin slab's, which may be surface states, and aren't the bulk's ionisation energy or electron affinity.", "edges": {"r²SCAN+rVV10": {"before": {"whole_slab": [-3.81, -0.7], "upper_half": [-3.81, -0.7]}, "after": {"whole_slab": [-5.12, -3.21], "upper_half": [-5.12, -3.21]}}, "HSE06": {"before": {"whole_slab": [-4.24, -0.72], "upper_half": [-4.24, -0.72]}, "after": {"whole_slab": [-5.58, -2.74], "upper_half": [-5.58, -2.74]}}}, "rise_of_the_vacuum_level_over_the_held_atoms'_potential": {"r²SCAN+rVV10": 1.29, "RPBE": 1.27, "rev-vdW-DF2": 1.21, "HSE06": 1.31}}, "other_structures": {"others_that_r²SCAN+rVV10_relaxed_to_within_0.01_to_0.2_eV_a_cell": 0, "some_with_other_sites_or_bonds (which needn't be the next lowest)": [{"r²SCAN+rVV10_energy_above_this_one_eV_a_cell": 2.12, "added_atoms": "3 Cl bonded to 1 C; 3 H bonded to 1 C; 1 Cl bonded to 1 H; 1 H bonded to 1 Cl. Broken bonds of the surface's own: 4."}, {"r²SCAN+rVV10_energy_above_this_one_eV_a_cell": 2.19, "added_atoms": "2 Cl bonded to 1 C; 2 Cl bonded to 1 H; 2 H bonded to 1 C; 2 H bonded to 1 Cl. Broken bonds of the surface's own: 3."}]}, "structure": {"about": "Relaxed in r²SCAN+rVV10, in Cartesian Å, and without its 32 deepest atoms.", "cell": [[10.062, 0.0, 0.0], [-5.031, 8.714, 0.0], [0.0, 0.0, 26.0]], "added": ["Cl 3.29 0.91 11.51", "H 6.05 6.94 11.51", "Cl 9.50 0.06 11.48", "Cl -3.17 5.96 11.47", "H 4.34 0.25 11.14", "H 3.29 8.41 11.07", "Cl 1.26 7.97 10.26", "H 1.26 7.99 6.61"], "others": ["H 6.29 1.25 8.91", "H -0.46 7.00 8.91", "H 2.98 6.99 8.91", "H 1.26 5.06 8.83", "H 8.83 0.74 8.82", "H 3.74 0.74 8.82", "H -0.01 2.90 8.81", "H 2.52 2.90 8.81", "H 1.26 0.72 8.81", "H 6.29 5.08 8.80", "H -1.27 5.06 8.80", "H 7.57 2.93 8.80", "H 5.01 2.93 8.80", "H 3.78 5.05 8.80", "H -2.55 7.27 8.80", "H 5.06 7.27 8.80", "C 1.26 7.99 8.18", "C -0.09 7.21 7.91", "C 6.29 0.83 7.91", "C 2.60 7.21 7.91", "C 1.26 5.07 7.72", "C 8.81 0.73 7.72", "C 3.77 0.73 7.72", "C 6.29 5.08 7.70", "C 1.26 0.73 7.70", "C 2.52 2.90 7.70", "C 0.00 2.90 7.70", "C -1.26 5.07 7.70", "C -2.52 7.27 7.70", "C 7.55 2.91 7.70", "C 5.02 2.91 7.70", "C 3.78 5.07 7.70", "C 5.04 7.26 7.70", "C 0.01 5.81 7.24", "C 2.50 5.81 7.24", "C 3.76 8.00 7.24", "C 7.55 1.44 7.24", "C 5.03 1.44 7.24", "C -1.25 8.00 7.24", "C 1.26 3.63 7.22", "C 0.00 1.45 7.22", "C 2.51 1.45 7.22", "C -2.52 5.81 7.21", "C 6.29 3.63 7.21", "C 5.03 5.81 7.21", "C -1.26 3.63 7.21", "C 3.77 3.63 7.21", "C -3.77 7.99 7.20", "C 0.00 5.82 5.68", "C 2.51 5.82 5.68", "C 3.76 7.98 5.68", "C 7.54 1.44 5.68", "C 5.04 1.44 5.68", "C -1.24 7.98 5.68", "C 1.26 3.63 5.67", "C 0.00 1.45 5.67", "C 2.52 1.45 5.67", "C -2.51 5.81 5.67", "C 6.29 3.63 5.67", "C 5.03 5.81 5.67", "C -1.26 3.63 5.67", "C 3.77 3.63 5.67", "C -3.77 7.99 5.67", "C 1.26 7.99 5.55", "C 3.77 6.54 5.16", "C -1.25 6.54 5.16", "C 6.29 2.18 5.16", "C 0.00 4.36 5.16", "C 2.51 4.36 5.16", "C 8.80 2.18 5.16", "C 3.78 2.18 5.16", "C 5.03 8.71 5.16", "C -2.51 8.71 5.16", "C 1.26 2.18 5.16", "C -2.52 4.36 5.16", "C 5.03 4.36 5.15", "C -3.77 6.54 5.15", "C 1.26 6.53 5.14", "C 7.55 0.00 5.14", "C 5.03 0.00 5.14", "C -1.26 6.54 3.61", "C 2.52 0.00 3.61", "C 1.26 2.18 3.61", "C 0.00 4.36 3.61", "C 1.26 6.54 3.61", "C 5.03 0.00 3.61", "C 3.77 2.18 3.61", "C 2.52 4.36 3.61", "C 3.77 6.54 3.61", "C 7.55 0.00 3.61", "C 6.29 2.18 3.61", "C 5.03 4.36 3.61", "C 6.29 6.54 3.61", "C 0.00 0.00 3.61", "C -1.26 2.18 3.61", "C -2.52 4.36 3.61"]}, "run_times": ["r²SCAN+rVV10 relaxation of the starting surface in our DFT code, with other functionals' single points (128 atoms): 671 s on 16 vCPUs (AMD EPYC 9755).", "r²SCAN+rVV10 relaxations of a gas in our DFT code, with other functionals' single points, 2 runs (2 atoms): 291 to 1,543 s each on 8 vCPUs (AMD EPYC).", "relaxations with the treatment undone, on the learned potential PET-MAD-S (1.6): 45 s on 16 vCPUs (AMD EPYC 9755).", "r²SCAN+rVV10 relaxations of the surfaces that products leave behind, in our DFT code, with other functionals' single points, 2 runs (126 to 134 atoms): 3,069 to 3,824 s each on 16 vCPUs (AMD EPYC 9755, Intel Xeon 6975P-C).", "HSE06 single points in our DFT code, from r²SCAN+rVV10's states, 2 runs (128 to 136 atoms): 35 to 67 s each on one H100.", "a look for atoms to remove, on the learned potential PET-MAD-S (1.6), 2 runs: 130 to 250 s each on 16 vCPUs (AMD EPYC 9755).", "basin hopping on the learned potentials PET-MAD-XS and PET-MAD-S (1.6), 5 runs (136 atoms): 2,130 to 3,378 s each on 16 vCPUs (AMD EPYC, Intel Xeon).", "random changes to structures, with no calculation: 12 s on 4 vCPUs (AMD EPYC).", "relaxations with a learned potential, and not DFT, 4 runs (136 atoms): 3 to 35 s each on one shared H100.", "r²SCAN+rVV10 relaxations of a coverage's candidates in our DFT code, with other functionals' single points, 4 runs (136 atoms): 772 to 3,141 s each on 16 vCPUs (AMD EPYC 9755, Intel Xeon)."]}